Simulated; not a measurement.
{"property": "adsorption energy", "adsorbate": "AcOH", "adsorbate_name": "acetic acid", "adsorbate_formula": "C2H4O2", "surface": "bare RuAl(110)", "series": ["Adsorption of the carboxylic acids, RCOOH, on bare RuAl(110), changing the group R", "Adsorption of AcOH on bare silicides and aluminides, changing the compound"], "definition": "The energy of the slab with one adsorbate, less those of the relaxed clean slab and the free adsorbate, so that a negative one means binding. It has no zero-point, thermal or spin–orbit term.", "method": "Plane-wave PAW DFT, with a dipole correction and Gaussian smearing of 0.2 eV, extrapolated to none. r²SCAN+rVV10 relaxed the slabs at a cutoff of 570 eV with a shifted 2×2 mesh, and their energies are single points with a Γ-centred 3×3 mesh. rev-vdW-DF2 and vdW-DF2 each relaxed the lowest structure and its references again, with no search of its own (so a looser form may be lower in it) and with the slab scaled to its own lattice, at 510 eV (570 for vdW-DF2). The free adsorbate is in a box, at Γ with 0.01 eV of smearing. The DFT code's cutoffs are the middle of a smooth edge, and its single points have its search for lower electronic states. The slab's runs have no spin, though r²SCAN+rVV10 would lower the clean one's free energy at this smearing by 0.04 eV by making it magnetic, which is probably an artefact.", "slab": "The slab was cut from the bulk crystal, with 4 atomic layers. The lowest 2 are held at the bulk's places. Its cell has 32 Ru and 32 Al, and one adsorbate on one side, which is 1.00 per nm².", "search": "The learned potential PET-MAD with D3 and another learned potential proposed poses from 240 starts and 48 further moves. DFT took a few steps in 10 trials, and went on to relax 4. The search was for the whole molecule, and didn't look for its reactions, whose products may lie much lower. Starts were put in contact, so a barrier may lie between the gas and a structure here.", "known_errors": "Against 16 measured energies of NH₃ and small organic molecules on Cu, Ag, Au and Pt, r²SCAN+rVV10 failed our check. It missed them by 0.22 eV on average (31% of their mean), always binding too strongly, and changes between like cases by 0.22 eV (42%). The other methods' errors in the energies were 11% in rev-vdW-DF2, 34% in vdW-DF2 and 55% in RPBE (4 cases). Against the RPA on its own structures, on Cu, Ru, Mo and TiN, r²SCAN+rVV10 bound molecules more strongly by 0.42 eV on average (44%, in 38 cases), and atoms and radicals by 0.45 eV (12%, in 17). rev-vdW-DF2 did so by 21% and 13%. In 70 random cases, two searches that were at least as thorough as this one differed by over 0.05 eV in five (by up to 1.2 eV, or about 50%), and in a sixth only one of them found a minimum with the molecule whole. So a lower structure is missed in a few per cent or more. In 25 cases, 1.3 to 2 times the area moved the energy by 0.02 eV on average (1%), and 0.19 at most. On ten metallic faces two more held layers moved CO's and O's energies by 0.06 eV on average (2%), and by 0.13 at most.", "adsorption_energy_eV": {"r²SCAN+rVV10": -1.07, "rev-vdW-DF2": -0.89, "vdW-DF2": -0.31}, "agreement": "The 3 functionals agree on the sign. They span 0.76 eV, or 71% of r²SCAN+rVV10's value.", "log10_of_the_desorption_rate_per_s": {"about": "Only an estimate, which takes the binding energy for the barrier. Its prefactor of 1e16 per second is assumed, and could be off by two or three powers of ten. Each 0.1 eV of error in the energy is about another, and r²SCAN+rVV10 mostly binds too strongly, so the true rate is probably higher, and may lie outside the range. A reaction may come first.", "150 °C": {"r²SCAN+rVV10": 3, "range_over_the_functionals": [3, 12]}, "300 °C": {"r²SCAN+rVV10": 7, "range_over_the_functionals": [7, 13]}}, "in_r²SCAN+rVV10": {"geometry": {"about": "A bond here is a distance within 0.4 Å of the sum of two covalent radii, or 0.3 Å with H.", "binding": "1 of its C is bonded to 1 Ru of the surface; 1 of its O is bonded to 1 Al and 1 Ru of the surface; 1 of its O is bonded to 1 Ru of the surface.", "bonds_to_the_surface": {"adsorbate C (which had bonds to 1 C and 2 O) to surface Ru": {"ang": [2.09], "bond_index_ICOBI": [0.61]}, "adsorbate O (which had bonds to 1 C) to surface Al": {"ang": [1.93], "bond_index_ICOBI": [0.43]}, "adsorbate O (which had bonds to 1 C) to surface Ru": {"ang": [2.21], "bond_index_ICOBI": [0.24]}, "adsorbate O (which had bonds to 1 C and 1 H) to surface Ru": {"ang": [2.25], "bond_index_ICOBI": [0.2]}}, "height_of_its_lowest_O_over_the_outermost_Al_and_Ru_ang": 1.6, "its_most_changed_bonds_free_and_adsorbed_ang": {"C–O": [[1.203, 1.348], [1.356, 1.439]], "C–C": [[1.496, 1.502]], "C–H": [[1.091, 1.096], [1.085, 1.088], [1.09, 1.091]]}, "largest_move_in_the_slab_but_for_H_ang": {"Ru": 0.15}, "shortest_distance_to_its_periodic_images_ang": 7.45}, "parts_of_the_energy_eV": {"straining_the_slab": 0.2, "straining_the_adsorbate": 2.05, "joining_the_two_in_those_shapes": -3.32}, "rVV10's_term_within_the_whole_eV": -0.37, "bader_charges_e": {"net_on_the_adsorbate's_atoms": -0.75, "at_its_closest_bonds_before_and_after": {"adsorbate C (which had bonds to 1 C and 2 O)": [1.64, 0.94], "surface Al": [1.72, 2.02], "adsorbate O (which had bonds to 1 C)": [-1.23, -1.3], "adsorbate O (which had bonds to 1 C and 1 H)": [-1.15, -1.11]}}, "dipole_of_the_free_adsorbate_debye": 1.77, "work_function_clean_and_covered_eV": [4.82, 4.12], "d_band_centre_of_the_clean_site_from_the_fermi_level_eV": {"Ru": -0.92}, "other_relaxed_structures": [{"binding": "1 of its O is bonded to 1 Ru of the surface.", "closest_bonds": ["adsorbate O (which had bonds to 1 C) to surface Ru, 2.18 Å"], "energy_from_the_same_zero_eV": -1.05}, {"binding": "1 of its O is bonded to 1 Ru of the surface.", "closest_bonds": ["adsorbate O (which had bonds to 1 C) to surface Ru, 2.18 Å"], "energy_from_the_same_zero_eV": -0.95}], "structure": {"about": "In Å, from the slab's nearest atom, with z along the outward normal.", "cell_ang": [[11.907, 0.0, 0.0], [-5.954, 8.42, 0.0], [0.0, 0.0, 27.0]], "adsorbate": ["C -1.39 2.46 3.17", "C -0.65 1.99 1.95", "O -0.90 0.74 1.54", "O 0.78 2.14 2.11", "H -1.04 1.91 4.05", "H -2.46 2.27 3.03", "H -1.25 3.53 3.32", "H 0.96 3.00 2.50"], "nearest_atoms_of_the_slab": ["Al 0.00 0.00 0.00", "Ru -1.42 2.27 0.04", "Ru 1.47 2.23 -0.03", "Al -3.02 0.07 -0.11", "Al -0.02 4.38 -0.13", "Ru -1.51 -2.09 -0.10", "Al 2.95 4.27 -0.08", "Al 2.95 0.11 -0.07", "Ru -4.46 2.17 -0.08", "Al -2.99 4.28 -0.08", "Ru -1.49 0.10 -2.10"]}}, "as_the_other_functionals_relaxed_it": {"rev-vdW-DF2": {"lattice_longer_by_percent": 0.5, "bond_from_its_C_to_Ru_ang": 2.1}, "vdW-DF2": {"lattice_longer_by_percent": 2.7, "bond_from_its_C_to_Ru_ang": 2.16}}, "orbital_levels_from_the_vacuum_eV": {"about": "An empty level within 1.2 eV of the vacuum is left out.", "r²SCAN+rVV10": {"free_adsorbate": {"highest_filled": -6.82}}}, "runs_below": "They are those on the slab with its adsorbate, and any that ran out of memory. The references' had like inputs, and are left out with their warnings. The first steps were stopped after six on purpose, which the DFT code can call a failure.", "run_times": ["relaxations with a learned potential, and not DFT (72 atoms): 28 s on one shared H100.", "search for poses with the learned potential PET-MAD-S 1.6.0 and D3 (72 atoms): 667 s on 16 vCPUs (AMD EPYC).", "r²SCAN+rVV10 first steps from several poses in the DFT code, 3 runs (72 atoms): 210 to 750 s each on 8 vCPUs (AMD EPYC, Intel Xeon).", "r²SCAN+rVV10 relaxation, 3 runs (72 atoms): 75 to 315 s each on 8 vCPUs (AMD EPYC, Intel Xeon).", "r²SCAN+rVV10 single point, 4 runs (72 atoms): 317 to 705 s each on 8 vCPUs (AMD EPYC, Intel Xeon).", "rev-vdW-DF2 relaxation (72 atoms): 121 s on 8 vCPUs (AMD EPYC).", "rev-vdW-DF2 single point (72 atoms): 117 s on 8 vCPUs (Intel Xeon).", "vdW-DF2 relaxation (72 atoms): 150 s on 8 vCPUs (AMD EPYC).", "vdW-DF2 single point (72 atoms): 185 s on 8 vCPUs (Intel Xeon)."]}